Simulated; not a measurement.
{"formula": "InP", "space_group": "F-43m", "property": "point defect", "of": {"defect": "Cd on In's site"}, "method": {"name": "HSE06 supercell at one k-point, with the atoms relaxed from where r²SCAN+rVV10 left them after a search in PBEsol, and corrected for its size, with r²SCAN+rVV10's changes of energy in a larger supercell of 128 atoms", "program": "VASP 6.6.1, with our DFT code for the band gap and the permittivities, and pydefect 0.10.1 for the correction", "known_error": "Only two deep acceptors' levels were checked, which were 0.06 and 0.13 eV deeper than measured; those tests had no larger supercell and no relaxation in the hybrid. This method failed a later check on impurities of many sorts, though it would have passed without the cases in Ge. It missed 11 of 52 measured levels, and we allowed at most a fifth. With each missed one put at a band edge, it was off by 17% of the gap on average, and a guess of mid-gap by 24%. That leaves out 54 more, which it hadn't settled or hadn't been run for. Of the 33 in hosts other than Ge it missed 2, and was off by 9%, against that guess's 24%."}, "notes": ["Charges from +1 to −1 were calculated, in a supercell of 54 atoms whose images lie 12.5 Å apart. There, at one mean-value k-point, away from Γ, VASP relaxed eight defect structures with PBEsol, and then, with r²SCAN+rVV10, the best at each charge that the defect held. A relaxation stops, often at its first step in the second functional, once it is predicted to gain under 4 meV more in the first or 8 meV in the second, and that gain is counted. One that runs out of steps may have up to 50 meV left. The size correction (after Kumagai and Oba) uses a static permittivity of 12.5.", "Only the nearest neighbours are listed, so longer bonds may be left out.", "A shallow level's depth isn't the hybrid's own, since the model takes its mass and permittivity from the study in r²SCAN."], "caution": "Some of these results are doubtful; see the notes after them.", "structure": {"cell": {"a": 5.886}, "sites": [["In", "4a", 0, 0, 0], ["P", "4c", 0.25, 0.25, 0.25]], "relaxed_in": "r²SCAN+rVV10", "starting_structure": "a measured one from the Crystallography Open Database"}, "values": {"host_band_gap_eV": 1.42, "stable_charges": [0, -1], "transition_levels": [{"charges": "0/-1", "above_valence_band_eV": 0.04, "below_conduction_band_eV": 1.37, "kind": "shallow acceptor"}]}, "measured": ["Measured on InP (F-43m): defect level above the valence band 0.057 eV (for Cd, acceptor).", "Measured on InP (F-43m): defect level above the valence band 56 meV (for Cd, acceptor).", "Measured on InP (F-43m): defect level above the valence band 56.3 meV (for Cd, acceptor, In site, free-to-bound luminescence).", "Measured on InP (F-43m): defect level above the valence band 56 meV (for Cd, shallow acceptor)."], "ground_state": {"method": "r²SCAN+rVV10", "program": "our DFT code", "energy_above_hull_meV_per_atom": 0, "magnetic_order": "none"}, "notes_on_the_results": {"notes": ["VASP then relaxed the perfect cell and three of the defect's structures in HSE06, on the same lattice but without dispersion forces. The perfect cell's atoms hardly moved. The valence-band top is the perfect cell's highest level, moved by r²SCAN's step from its k-point to the true top, and the gap of 1.4 eV is HSE06's by our DFT code.", "With r²SCAN+rVV10, VASP also relaxed the states that are stable or nearly so in a larger supercell, of 128 atoms whose images lie 16.6 Å apart, and corrected them likewise. That changed their energies by 0.00 eV at −1. HSE06 wasn't run in that cell, and its energies at those charges are given the same changes.", "As the Fermi level rises through the gap, the defect's charge goes from 0 to −1. (0/−1) is shallow: no deeper state of its hole was found, and a hydrogen-like model with a calculated band mass of 0.52 free-electron masses binds it by roughly 0.045 eV. No positive state was found to be stable in the gap (though the crossing (+1/−1) lies only 0.42 eV inside the valence band).", "Counting from the valence-band top, the study from r²SCAN+rVV10's energies, in the same gap, has (0/−1) shallow, about 0.045 eV from the valence-band top by a hydrogen-like model.", "At a charge of −1, it has 4 P at 2.55 Å, where In had 4 P at 2.55 Å.", "In HSE06 some of the charge is in a band at a charge of 0, so that state is left out.", "The defect's own relaxation in HSE06 gained 0.04 eV at +1 and 0.00 eV at −1.", "These further numbers aren't settled. A state at a charge of 0 isn't counted, since some of the charge is in a band. If it is counted, then by HSE06's own states, at +1, 0 and −1, (0/−1) lies 0.25 eV above the valence-band top. The energy of so spread a hole depends on the cell. At its one k-point, the perfect crystal's highest filled level lies 0.09 eV below the valence-band top, and the hole gains up to 0.10 eV by exchange with itself.", "The remaining notes are on the crystal's structure and ground state.", "At its size, the gap in r²SCAN+rVV10 is typically 20 to 40% too narrow, by our tests, and can be under half the real one."]}, "run_times": {"this_property": ["Our DFT code, r²SCAN single point, 2 runs (2 atoms): 2 s (6×6×6 k-mesh) and 3 s (9×9×9 k-mesh) on 4 vCPUs (Intel Xeon).", "Our DFT code, r²SCAN single point with band energies, 3 runs (2 atoms): from 4 s (7×7×7 k-mesh, bands at 4 k-points) to 7 s (6×6×6 k-mesh, bands at 45 k-points) on 4 vCPUs, summing to 17 s.", "Our DFT code, HSE06 single point with band energies (2 atoms, 7×7×7 k-mesh, bands at 2 k-points): 11 s on 16 vCPUs (AMD EPYC).", "Our DFT code, r²SCAN DFPT Γ-point phonons, permittivity and Born charges with their ground state (2 atoms, 432 k-points, 2,000-point k-mesh for the density and further k-points of its own for the field's response): 14 s on 4 vCPUs (AMD EPYC).", "pydefect, finite-size charge corrections, 10 runs: 2 s each on 4 vCPUs (Intel Xeon), summing to 20 s.", "Its runs, timed or not, include those on the perfect crystal, and the semilocal search for the defect's structures."]}}